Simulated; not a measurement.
{"formula": "Sr2Au4Zn5", "space_group": "Fmmm", "property": "optical response and colour of a metal", "method": {"name": "r²SCAN", "program": "dft", "known_error": "In our tests on 21 metals, its reflectance near 633 nm missed the measured one by 4 percentage points in the median, but by 19 to 28 in copper, TiN and AuAl₂, and in an earlier test by 38 in VN."}, "notes": ["The spectrum is that of independent particles, without local fields or spin–orbit coupling. The free electrons' damping isn't calculated, but taken as 0.1 eV. The transitions between bands are smeared by 0.1 eV, and their lifetimes, which would smooth peaks and dips, are left out.", "A reflectance is a flat surface's at normal incidence, and the colour is that of its mirror reflection in daylight. They and ε are means over polarisations. The film is free-standing and has that mean ε, and the sunlight is AM1.5G. The sphere is far smaller than the wavelength, and a value for a range is a mean over photon energy.", "r²SCAN puts the filled d bands of Au too high, so any transitions from them begin too low, in a true metal by some tenths of an eV.", "The lowest plasmon is taken as the first energy at which ε₁ rises through zero with an ε₂ under 2, or under 5 if that zero is sharp. The strongest peak of energy loss can lie far higher. Over 8 eV ε₁ often grazes zero, so the plasmon can be many eV wide, and another zero could have counted. Its energy hasn't been tested against measurement."], "values": {"unscreened_plasma_energy_of_free_electrons_eV": 4.93, "least_unscreened_plasma_energy_over_polarisations_eV": 4.1, "polarisation_of_plasmon_and_onset": "along c", "lowest_plasmon_eV": 8.32, "interband_onset_eV": null, "reflectance_percent": {"450 nm": 59, "550 nm": 60, "633 nm": 64, "650 nm": 65}, "permittivity_at_633_nm": {"ε1": -9.4, "ε2": 13}, "interband_ε2": {"0.5 eV": 72, "0.75 eV": 66, "1 eV": 37, "1.25 eV": 24, "1.5 eV": 19, "2 eV": 12, "3 eV": 7.2, "5 eV": 4.2}, "plasmonic_quality_−ε1/ε2_at_633_nm": 0.73, "colour_CIELAB": {"L*": 82, "a*": 2, "b*": 1, "C*": 2}, "sunlight_absorbed_by_an_opaque_piece_percent": 32, "daylight_through_a_10_nm_film_percent": 32, "width_of_hyperbolic_range_eV": 0.0, "absorption_of_a_small_sphere_in_water_um2_per_um3": {"400 to 700 nm": 22, "700 to 1350 nm": 4.8}, "mean_interband_ε2_from_800_to_2500_nm": 42}, "structure": {"cell": {"a": 5.64, "b": 9.938, "c": 16.239}, "sites": [["Sr", "8i", 0, 0, 0.3554], ["Au", "16m", 0, 0.1576, 0.1287], ["Zn", "4a", 0, 0, 0], ["Zn", "8e", 0.25, 0.25, 0], ["Zn", "8f", 0.25, 0.25, 0.25]], "relaxed_in": "r²SCAN", "starting_structure": "a calculated one from the Alexandria database"}, "ground_state": {"method": "r²SCAN", "program": "dft", "energy_above_hull_meV_per_atom": 28, "magnetic_order": "none"}, "notes_on_the_results": {"notes": ["The free electrons' plasma energy is 4.93 eV (4.1 along a, 4.6 along b and 5.9 along c). The plasmon is given for light polarised along c, where the crystal conducts best. With the transitions between bands, the lowest plasmon lies at 8.32 eV, where that polarisation's ε₁ rises through zero and ε₂, with the free electrons' part, is 1.5.", "For light polarised along c, the ε₂ of the transitions between bands is already over 1 at 0.3 eV, the lowest energy that is looked at, so no onset is given. A clear window, in which it stays under 1 just above the plasmon, is looked for only where the plasmon lies under 5 eV.", "At 633 nm, by axis, ε is −4.7 + 15i along a, −6.1 + 12i along b and −17 + 12i along c. Depending on the polarisation, it reflects 56% along a, 58% along b and 78% along c, a contrast of 22 points.", "The absorption of a small sphere of it in water has no strong, clear peak between 0.5 and 5 eV, but rises to 112 μm² per μm³ by 5 eV. The sphere's plasmon needs ε₁ near −3.5 and a small ε₂.", "From 6.91 eV to 8 eV, the highest that is looked at, ε₁ is negative for one polarisation and positive for another. But to count as hyperbolic it has to be larger in size than ε₂ in both, and no such range is 0.05 eV wide. Within that stretch it comes nearest at 7.48 eV, where ε is −0.21 + 2.4i along a, 0.47 + 2.8i along b and −0.48 + 1.7i along c."]}, "run_times": {"this_property": ["r²SCAN single point with independent-particle optics (11 atoms, 320 k-points, 160-point k-mesh for the optics, 155 bands, k·p interpolation between the k-points): 2.1 min on 4 vCPUs (AMD EPYC)."]}}